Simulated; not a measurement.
{"formula": "NaTlPtO4", "space_group": "Imma", "property": "Bader charges", "method": {"name": "r²SCAN, with Bader's analysis of the density", "program": "our DFT code", "known_error": "In our tests on over 100 crystals, our DFT code's and VASP's mean charges of an element differed by 0.01 e in the median, and by about 0.3 e at most, in perchlorates, where our DFT code's match a calculation with all the electrons."}, "notes": ["Sites are numbered by element in the order of the structure's list, and are given only where an element's atoms differ by 0.05 e or more.", "A Bader charge is not an oxidation state: in a salt it's usually smaller, and in an alloy it also counts how the atoms share the space.", "Our own script averages the atoms' charges, and gives any maximum of the density on a bond between two like atoms of a non-metal or metalloid to those atoms.", "The values leave out spin–orbit coupling.", "The remaining notes are on the crystal's structure and ground state.", "In our tests on compounds of Rh, Ir, Pd, Pt or Au with oxygen or a halogen, the gap in r²SCAN was typically 30 to 50% narrower than HSE06's, which may itself be too wide."], "structure": {"cell": {"a": 6.259, "b": 6.614, "c": 9.574}, "sites": [["Na", "4e", 0, 0.25, 0.6175], ["Tl", "4a", 0, 0, 0], ["Pt", "4c", 0.25, 0.25, 0.25], ["O", "8h", 0, 0.0528, 0.2449], ["O", "8i", 0.2394, 0.25, 0.0402]], "relaxed_in": "r²SCAN", "starting_structure": "a calculated one from the Alexandria database"}, "values": {"mean_charges_e": {"Na": 0.89, "Tl": 1.5, "Pt": 1.62, "O": -1.0}, "charges_of_unlike_sites_e": {"O1": -0.97, "O2": -1.03}, "mean_basin_volumes_Å3": {"Na": 9.6, "Tl": 17.6, "Pt": 13.0, "O": 14.5}}, "ground_state": {"method": "r²SCAN", "program": "our DFT code", "energy_above_hull_meV_per_atom": 49, "magnetic_order": "none"}, "run_times": {"this_property": ["Our DFT code, r²SCAN single point with Bader charges (14 atoms, 192 k-points): 15 s on 4 vCPUs (Intel Xeon)."]}}